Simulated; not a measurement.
{"formula": "YMg4Zn", "space_group": "Pmma", "property": "orbital make-up of the electronic states", "method": {"name": "r²SCAN, with Löwdin's projections of the states", "program": "our DFT code", "known_error": "In our tests on 61 crystals, our DFT code and VASP agreed within 0.05 eV on a centre and 1 point on a share nine times in ten, but another choice of orbitals often changes a share by 10 to 60% of itself, and typically moves a centre by 0.1 eV, or by 0.3 for an early metal's d and 0.7 for a metal's p."}, "notes": ["Our DFT code projects the states on free atoms' orbitals, made orthogonal by Löwdin's method, and our own script averages over energy, so counts and shares are approximate.", "A shell's centre is the mean energy of the middle 80% of its filled states, over all its element's atoms, and its marks are the means around their 10% and 90% points. Its count includes its share of the bonds, so a formally empty shell has one too.", "In our tests against measurement (in arXiv:1505.05245 and arXiv:2007.11150), r²SCAN put the d states of Zn and Cd 1.6 to 3.2 eV too high.", "Energies are from the Fermi level, and states are counted down to −17 eV. A shell may have gaps between its marks, so its centre is a mean and needn't be a level. Weight in a distant band can pull a mark far out, and the centre too.", "Densities of states are of both spins, and are converged to about 5%, except beside narrow peaks and in dips. Those at the Fermi level are averaged over about 0.1 eV, so beside a steep edge they take in its tail.", "The d shell of Y is wide enough to take in part of the neighbours' states, so its weight in the filled states and at the Fermi level can be too high."], "caution": "Some of these results are doubtful; see the notes after them.", "values": {"filled_shells": {"Y 4d": {"electrons_per_atom": 2.7, "centre_eV": -1.26, "lower_mark_eV": -3.4, "upper_mark_eV": -0.2}, "Zn 3d": {"electrons_per_atom": 10.0, "centre_eV": -7.58, "lower_mark_eV": -7.6, "upper_mark_eV": -7.5}}, "states_at_the_fermi_level_per_eV_per_atom": 0.4, "mean_states_per_eV_per_atom_in_ranges_from_the_fermi_level": {"−1.5 to 0 eV": 0.52, "−0.3 to 0 eV": 0.51, "0 to 0.3 eV": 0.39, "0 to 1.5 eV": 0.54}, "shares_at_the_fermi_level_percent": {"Y 4d": 47, "the rest": 53}, "states_at_the_fermi_level_per_eV_per_atom_of_its_element": {"Y 4d": 1.14, "Zn 3d": 0.005}}, "structure": {"cell": {"a": 8.154, "b": 4.404, "c": 7.599}, "sites": [["Y", "2e", 0.25, 0, 0.3856], ["Mg", "2a", 0, 0, 0], ["Mg", "2f", 0.25, 0.5, 0.0508], ["Mg", "4j", 0.0594, 0.5, 0.6905], ["Zn", "2e", 0.25, 0, 0.7747]], "relaxed_in": "r²SCAN", "starting_structure": "a guess, made by putting other elements into a known structure and scaling its cell"}, "ground_state": {"method": "r²SCAN", "program": "our DFT code", "energy_above_hull_meV_per_atom": 50, "magnetic_order": "none"}, "notes_on_the_results": {"notes": ["Within 1.5 eV of the Fermi level the density of states, per eV and atom and averaged over about 0.1 eV, is highest (0.75) at +1.15 eV. Within 1.5 eV of the Fermi level it is lowest (0.39) at +0.10 eV.", "The rest of the states lies in shells that aren't named, such as most elements' outer s, or in no orbital, as between the atoms. At the Fermi level it is so large that the named shells are a poor description. Most metals' empty p shells aren't projected on, so their neighbours' counts and shares take in part of that weight.", "The remaining notes are on the crystal's structure and ground state.", "Another structure of this formula, one built by analogy in space group Cmmm, lies 49 meV per atom below the crystal."]}, "run_times": {"this_property": ["Our DFT code, r²SCAN single point with density of states (12 atoms, 200 k-points, 1,080-point k-mesh for the density of states): 35 s on 16 vCPUs (Intel Xeon)."]}}